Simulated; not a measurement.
{"formula": "Zr3TiO8", "space_group": "I-42m", "property": "point defect", "of": {"defect": "Al on Ti's site"}, "method": {"name": "DD-RSH-CAM supercell at one k-point, with the atoms held where r²SCAN left them after a search in PBEsol, and corrected for its size", "program": "VASP 6.6.1, with our DFT code for the band gap and the permittivities, and pydefect 0.10.1 for the correction", "known_error": "Four deep acceptors' levels were 0.4 to 1.2 eV deeper than measured."}, "notes": ["Charges from +1 to −1 were calculated, in a supercell of 60 atoms whose images lie 9.5 Å apart. There, at one mean-value k-point, away from Γ, VASP relaxed eight defect structures with PBEsol, and then, with r²SCAN, the best at each charge that the defect held. A relaxation stops, often at its first step in the second functional, once it is predicted to gain under 4 meV more in the first or 8 meV in the second, and that gain is counted. One that runs out of steps may have up to 50 meV left. The size correction (after Kumagai and Oba) uses a static permittivity of 18 to 49 by axis.", "VASP then ran DD-RSH-CAM on three of the defect's structures and on the perfect cell, with the atoms held. Those are the states that were stable in r²SCAN or might become so, and the hybrid hasn't tested any other charge. The valence-band top is the perfect cell's highest level, moved by r²SCAN's step from its k-point to the true top, and the gap of 6.1 eV is DD-RSH-CAM's by our DFT code. DD-RSH-CAM's share of exact exchange falls from 100% at short range to 19% at long range, which is the inverse of the crystal's electronic permittivity, and is half way between at 0.3 Å. Where a band edge is made of d levels whose shell isn't full, DD-RSH-CAM's gap can be far too wide: by 1 to 3 eV in the monoxides from MnO to NiO (Liu et al., 2020, J. Phys.: Condens. Matter 32, 015502). In our tests it is 0.7 eV too wide in TiO₂, whose shell is empty, and in LiCoO₂, whose cobalt has no moment, it is 6.5 eV where HSE06 gives 4.2.", "This Al has no valence electron left to give once the defect's charge is −1, so at +1 the further holes are on the host's atoms, some of which may have formed a new bond. Only the nearest neighbours are listed, so longer bonds may be left out.", "The remaining notes are on the crystal's structure and ground state.", "In a wide-gap oxide of Ti, V, Nb, Ta, Mo or W, the gap in r²SCAN is typically 0 to 15% below the measured edge of absorption, by our tests."], "caution": "Some of these results are doubtful; see the notes after them.", "values": {"host_band_gap_eV": 6.13, "stable_charges": [1, -1], "transition_levels": [{"charges": "+1/-1", "above_valence_band_eV": 1.67, "below_conduction_band_eV": 4.46}]}, "structure": {"cell": {"a": 5.041, "c": 10.462}, "sites": [["Zr", "2a", 0, 0, 0], ["Zr", "4d", 0, 0.5, 0.25], ["Ti", "2b", 0, 0, 0.5], ["O", "8i", 0.2073, 0.2073, 0.1572], ["O", "8i", 0.2222, 0.2222, 0.4085]], "relaxed_in": "r²SCAN", "starting_structure": "a calculated one from the Materials Project"}, "ground_state": {"method": "r²SCAN", "program": "our DFT code", "energy_above_hull_meV_per_atom": 22, "magnetic_order": "none"}, "notes_on_the_results": {"notes": ["As the Fermi level rises through the gap, the defect's charge goes from +1 to −1. (+1/−1) lies 1.67 eV above the valence-band top and 4.46 eV below the conduction-band bottom. It takes more than one electron at once (negative U), and there the charge 0 lies 0.43 eV higher.", "Counting from the valence-band top, the study from r²SCAN's energies, in HSE06's gap of 5.1 eV, has (+1/−1) at 0.95 eV. That puts (+1/−1) 4.18 eV below HSE06's conduction-band bottom.", "At a charge of −1, it has 4 O at 1.81 Å, where Ti had 4 O at 1.85 Å. At a charge of +1, it has 5 O at 1.78 to 2.03 Å, where Ti had 4 O at 1.85 Å, and lies 0.5 Å off the site, and one O atom has moved 1.1 Å off its site.", "At a charge of +1, DD-RSH-CAM leaves a force of 1.1 eV/Å, net of any in the perfect cell, on an atom, so that state might gain up to some tenths of an eV by relaxing."]}, "run_times": {"this_property": ["Our DFT code, r²SCAN DFPT permittivity and Born charges with their ground state (12 atoms, 75 k-points, further k-points of its own for the field's response): 14 s on 4 vCPUs (Intel Xeon 6975P-C).", "Our DFT code, RPA@r²SCAN dielectric matrix at one q-point with its ground state (12 atoms, 9 k-points, 1,193 empty bands, 150 eV screening cutoff): 40 s on 16 vCPUs (AMD EPYC).", "Our DFT code, DD-RSH-CAM single point (12 atoms, 75 k-points): 21 s on 16 vCPUs (AMD EPYC).", "Our DFT code, DD-RSH-CAM's screened stand-in single point with band energies (12 atoms, 75 k-points, bands at 6 k-points): 60 s on 16 vCPUs (AMD EPYC).", "Our DFT code, r²SCAN single point (12 atoms, 75 k-points): 4 s on 4 vCPUs (AMD EPYC 9R45).", "Our DFT code, HSE06 single point with band energies (12 atoms, 75 k-points, bands at 6 k-points): 58 s on 16 vCPUs (AMD EPYC).", "Our DFT code, r²SCAN single point with band energies (12 atoms, 147 k-points, bands at 4 k-points): 7 s on 4 vCPUs (AMD EPYC).", "Our DFT code, r²SCAN DFPT Γ-point phonons, permittivity and Born charges with their ground state (12 atoms, 75 k-points, further k-points of its own for the field's response): 16 s on 16 vCPUs (Intel Xeon).", "pydefect, finite-size charge corrections, 16 runs: 1 to 5 s each on 4 vCPUs, summing to 41 s.", "Its runs, timed or not, include those on the perfect crystal, and the semilocal search for the defect's structures."]}}